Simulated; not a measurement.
{"step": "SiH2N(CH3)2* → N(CH3)2* + SiH2*", "face": "Mo(111)", "about": "Part of a network of reactions for the thermal atomic layer deposition of Mo on itself. The slab was cut from the crystal at rev-vdW-DF2's lattice (a = 3.149 Å), and is 9.7 Å thick, with its lowest 50% of atoms held. In rev-vdW-DF2 its surface energy is 8% above that of the lowest face that was tried, (110). In rev-vdW-DF2's tests of this slab with Cl, CO and an adatom, a finer k-mesh than the energies' moved an energy of adsorption by up to 0.03 eV (1.5%), a wider cell (where the site was the same) by 0.010 eV (0.6%), and more held layers by 0.06 eV (3.7%), where the percentages are of those energies' mean size.", "method": "Plane-wave PAW DFT in our DFT code. rev-vdW-DF2 made the structures and vibrations, from starts that learned potentials proposed, and r²SCAN+rVV10, optB88-vdW and RPBE are single points on those structures. optB88-vdW is close kin to rev-vdW-DF2, so their agreement shows little, and RPBE has no dispersion, so it binds large fragments too weakly. A star marks what is adsorbed. Each fragment is alone in its cell on a clean face, where a film that grows is crowded and rough. Energies are electronic, with no zero-point energy unless they say so. The slab is Mo84, with its lowest 42 atoms held, in a cell of 1.20 nm² by 27.5 Å, with a dipole correction. Its k-mesh is 2×2 shifted for structures and 3×3 shifted for energies, which are extrapolated from a Gaussian smearing of 0.2 eV. Each energy had a search for lower electronic states. rev-vdW-DF2's also tested for a magnet, and the other methods have spin only where it found one. Wavenumbers are with the slab held still, so by the reduced mass the stretch of a bond to one of its atoms is too low, by up to about half where that atom is much the lighter. Reactants and products are each at their lowest found, and apart, from runs that aren't among those timed here. Atoms count as bonded within 1.22 times the sum of their covalent radii plus 0.1 Å, and hollows of different stacking aren't told apart.", "search": "The learned potential PET-MAD began 18 scans and 40 guesses with the bonds half made, and refined the lowest, which it also tried at 24 other places. Another learned potential climbed from 32 copies of the lowest tops. DFT tried 1 of the lowest paths, and a lower one may exist. Moves between sites and conformers are taken to be faster than the step. One calculator jumped between all these structures, which is the likely cause of any warning on its trajectory's energy.", "known_errors": ["Against 15 barriers of small molecules on Ru, Rh, Ir and NiAl, derived from measurements (three are those of functionals that match molecular beams, one of them RPBE), the mean absolute error was 0.41 eV (46% of the mean size) in rev-vdW-DF2, 0.50 (55%) in r²SCAN+rVV10, 0.35 (39%) in optB88-vdW and 0.16 (18%) in RPBE. On average rev-vdW-DF2 put the 7 from the gas 0.56 eV (77%) too low, the 5 splittings on the surface 0.29 eV (31%) too low and the 3 recombinations 0.28 eV (22%) too high. In rev-vdW-DF2, 29 differences between them of over 0.2 eV (0.87 on average) were 58% off, and 86% had the right sign. So rev-vdW-DF2 missed our pass mark (0.2 eV and 25%, with differences under 50% off and 85% right in sign). RPBE met it. Trends between faces are barely tested. No measured case had a halogen, a precursor or a large ligand, or was on Mo or a silicide.", "A random 162 steps were searched again on PET-MAD alone, about three times as hard and from another seed. In rev-vdW-DF2 its top was over 0.1 eV lower (about 14% of a typical barrier) in 24, and that much higher in 11. Only 10 of the lower ones were converged saddles that lead to the products, and those were at most 0.5 eV lower.", "As a test of the program alone, VASP made r²SCAN+rVV10 single points on the same structures for 1099 steps of smaller fragments without spin. Its barriers differed from our DFT code's by a mean 0.004 eV (0.6% of their mean size), and by at most 0.03."], "outcome": "The top is a saddle that was converged on DFT's forces, with a negative curvature along its mode. DFT relaxations from its two sides gave the structures before and after it. Those could stop at 0.05 eV/Å, so either may be a shelf and no true minimum.", "top_above_the_reactants_eV": {"rev-vdW-DF2": 0.62, "r²SCAN+rVV10": 0.72, "optB88-vdW": 0.6, "RPBE": 0.49, "range": "0.23 eV, 38% of their mean size (0.12 eV without RPBE)"}, "reaction_energy_eV": {"rev-vdW-DF2": -0.06, "r²SCAN+rVV10": -0.13, "optB88-vdW": -0.06, "RPBE": 0.06, "range": "0.19 eV, of values near zero (0.07 eV without RPBE)", "signs": "differ, but only by RPBE's"}, "rates": {"about": "By transition-state theory, at kT/h over the highest in free energy of the top and the two sides, with no tunnelling, diffusion or count of equivalent paths. Where two fragments meet, a constant is per site, and is to be multiplied by both coverages. The adsorbate's atoms vibrate harmonically on a rigid slab, with imaginary modes and those under 50 cm⁻¹ raised to that, which understates the entropy of what is loosely bound.", "°C": [200, 300, 400], "forward": {"rev-vdW-DF2_zero_point_change_to_the_top_eV": -0.08, "rev-vdW-DF2_prefactor_over_the_top_at_300_°C_per_s": "3.1e+13", "log10_rate_constant_per_s": {"rev-vdW-DF2": [7.6, 8.7, 9.5], "r²SCAN+rVV10": [6.6, 7.9, 8.8], "optB88-vdW": [7.8, 8.9, 9.6], "RPBE": [9.0, 9.9, 10.5], "range": [2.4, 2.0, 1.7], "range_without_RPBE": [1.2, 1.0, 0.8]}}, "backward": {"rev-vdW-DF2_zero_point_change_to_the_top_eV": 0.02, "rev-vdW-DF2_prefactor_over_the_top_at_300_°C_per_s": "9.9e+12", "log10_rate_constant_per_s": {"rev-vdW-DF2": [5.5, 6.8, 7.8], "r²SCAN+rVV10": [3.7, 5.4, 6.5], "optB88-vdW": [5.8, 7.0, 8.0], "RPBE": [8.2, 9.0, 9.7], "range": [4.5, 3.6, 3.2], "range_without_RPBE": [2.1, 1.6, 1.5]}}}, "in_rev-vdW-DF2": {"apart": {"SiH2N(CH3)2*": "N to 1 Mo; Si to 7 Mo; H to 1 Mo (×2)", "N(CH3)2*": "N to 2 Mo", "SiH2*": "Si to 7 Mo; H to 1 Mo (×2)"}, "along_the_path": {"before": {"eV_against_the_top_on_the_structures_mesh": -0.6, "parting_N5–Si10_Å": 1.85, "bonded": "N to 1 Mo; Si to 7 Mo; H to 1 Mo (×2)"}, "top": {"eV_against_the_top_on_the_structures_mesh": 0.0, "parting_N5–Si10_Å": 2.6, "bonded": "N to 1 Mo; Si to 7 Mo; H to 1 Mo (×2)"}, "after": {"eV_against_the_top_on_the_structures_mesh": -0.85, "parting_N5–Si10_Å": 4.29, "bonded": "N to 2 Mo; Si to 7 Mo; H to 1 Mo (×2)"}}, "at_the_top": {"bonds_to_the_slab_Å": {"N5–Mo(s)": [2.04], "Si10–Mo(s)": [2.45, 2.62, 2.63, 2.67, 2.91, 3.01, 3.02], "H11–Mo(s)": [2.01], "H12–Mo(s)": [2.01]}, "own_bonds_Å": {"C1–N5": 1.46, "N5–C6": 1.46, "Si10–H11": 1.62, "Si10–H12": 1.62}, "bader_charge_e": -0.82, "bader_charges_e": {"C1": 0.32, "N5": -1.09, "C6": 0.32, "Si10": 0.8}, "work_function_eV": {"clean": 4.27, "with_it": 3.93}, "d_band_centre_of_the_bonded_atoms_when_clean_eV": -0.17, "largest_move_of_a_slab_atom_Å": 0.21, "wavenumbers_cm-1": "132i 47 88 119 184 197 202 242 257 260 336 489 514 529 796 911 1021 1054 1074 1095 1125 1208 1376 1394 1408 1419 1422 1438 1462 1470 2869 2873 2925 2929 2967 2970", "structure_Å": "C1 0.00 0.00 3.02; H2 -0.81 0.18 3.75; H3 0.91 -0.28 3.58; H4 -0.28 -0.85 2.38; N5 0.25 1.18 2.20; C6 0.45 2.37 3.02; H7 0.51 3.27 2.38; H8 -0.37 2.51 3.75; H9 1.40 2.29 3.59; Si10 -1.92 1.59 0.81; H11 -2.71 0.50 1.72; H12 -2.25 2.90 1.71; Mo(s) 0.63 1.11 0.20; Mo(s) -1.82 1.58 -1.63; Mo(s) -4.36 2.07 -0.70; Mo(s) -0.97 -0.84 -0.70; Mo(s) -0.13 3.50 -0.70; Mo(s) -2.68 4.00 0.08; Mo(s) -3.51 -0.36 0.09"}}, "run_times": ["a search for a fragment's poses with the learned potential PET-MAD (96 atoms): 471 s on 16 vCPUs (AMD EPYC).", "a search for a step's saddles with the learned potential PET-MAD (96 atoms): 719 s on 16 vCPUs (Intel Xeon).", "rev-vdW-DF2 search for a saddle and its ends in our DFT code, with the learned potential PET-MAD choosing the steps (96 atoms): 700 s on 16 vCPUs (AMD EPYC).", "rev-vdW-DF2 relaxation of a slab in our DFT code (84 atoms): 71 s on 16 vCPUs (Intel Xeon).", "rev-vdW-DF2 single point on a slab in our DFT code, with a search for lower electronic states, 3 runs (84 to 96 atoms): 73 to 704 s each on 16 vCPUs (AMD EPYC, Intel Xeon).", "r²SCAN+rVV10 single point on a slab in our DFT code, with a search for lower electronic states, 2 runs (84 to 96 atoms): 220 to 241 s each on 16 vCPUs (AMD EPYC).", "optB88-vdW single point on a slab in our DFT code, with a search for lower electronic states, 2 runs (84 to 96 atoms): 70 to 123 s each on 16 vCPUs (AMD EPYC).", "RPBE single point on a slab in our DFT code, with a search for lower electronic states, 2 runs (84 to 96 atoms): 80 to 159 s each on 16 vCPUs (AMD EPYC, Intel Xeon).", "searches for saddles and their ends with a learned potential, and not DFT (96 atoms): 27 s on one shared H100.", "rev-vdW-DF2 force constants of an adsorbate by finite differences in our DFT code, 2 runs (96 atoms): 1,195 to 2,515 s each on 16 vCPUs (AMD EPYC, Intel Xeon)."]}